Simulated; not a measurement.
{"formula": "BaCu2SiSeS3", "space_group": "P1", "property": "band gap", "method": {"name": "HSE06, without phonons or spin–orbit coupling, but for the values that name the coupling", "program": "dft", "known_error": "In our tests on 80 compounds of Cu or Ag, HSE06 missed the measured gap by 0.35 eV on average, and was usually too narrow."}, "notes": ["Coordinates of k are in the reciprocal axes of the conventional cell."], "caution": "The crystal's structure or ground state is in some doubt; see the notes after the results.", "values": {"band_gap_eV": 2.77, "gap_type": "direct", "valence_top_at": "zone-boundary point k = (0.5, 0, −0.5)", "conduction_bottom_at": "zone-boundary point k = (0.5, 0, −0.5)", "least_direct_gap_eV": 2.77, "band_gap_with_spin_orbit_eV": 2.77}, "structure": {"cell": {"a": 6.054, "b": 6.127, "c": 6.465, "alpha": 62.36, "beta": 80.13, "gamma": 60.09}, "sites": [["Ba", "1a", 0, 0, 0], ["Cu", "1a", 0.2113, 0.6539, 0.5994], ["Cu", "1a", 0.763, 0.4903, 0.3891], ["Si", "1a", 0.4966, 0.017, 0.4874], ["Se", "1a", 0.5123, 0.6314, 0.8092], ["S", "1a", 0.1663, 0.3917, 0.4798], ["S", "1a", 0.4911, 0.9528, 0.1918], ["S", "1a", 0.8251, 0.0584, 0.5011]], "relaxed_in": "r²SCAN", "starting_structure": "a calculated one from the Open Quantum Materials Database"}, "ground_state": {"method": "r²SCAN", "program": "dft", "energy_above_hull_meV_per_atom": 36, "band_gap_eV": 1.85, "magnetic_order": "none"}, "notes_on_the_results": {"notes": ["Spin–orbit coupling doesn't change the gap in r²SCAN on this structure, and so is taken not to change HSE06's.", "The remaining notes are on the crystal's structure and ground state.", "The crystal's relaxation moved far from the starting structure."]}, "run_times": {"this_property": ["HSE06 single point (8 atoms, 4×4×4 k-mesh): 19 s on 16 vCPUs (AMD EPYC).", "r²SCAN+SOC single point with band energies (8 atoms, 4×4×4 k-mesh, with a search for the band edges over many further k-points): 41 s on 16 vCPUs (AMD EPYC).", "Together these used 16 vCPU-minutes.", "Of these, the runs added for a study of the band edges with spin–orbit coupling (methods run: r²SCAN+SOC) used 11 vCPU-minutes.", "A calculation may also rest on runs that weren't added for it."]}}